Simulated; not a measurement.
{"reaction": "ZnMe(StBu) → ZnMe + StBu", "what": "Loss of StBu from (tert-butanethiolato)(methyl)zinc as a radical, in the gas", "ligands": {"Me": "methyl", "StBu": "tert-butanethiolato"}, "about": "Each species is calculated as one uncharged molecule in vacuum, in its lowest form found, whatever its form in a real solid, liquid or vapour. Molecules are chosen to fill series, and some have never been made.", "series": ["Loss of X from ZnMeX as a radical, in the gas"], "method": {"program": "The DFT code, in Gaussian basis sets, with all electrons and scalar relativity (X2C).", "structures": "Shapes, conformers and spins were searched with the learned potential OrbMol-v2. The lowest few of each spin were then relaxed in PBE0-D3(BJ), which also gave the harmonic vibrations. That used x2c-TZVPPall on C and H, and the energies' basis on other atoms.", "energies": "Single points on those structures, each with a search for lower electronic states, in x2c-TZVPPall (quadruple zeta from K on) with added diffuse functions, and with no counterpoise correction. Open shells are unrestricted, and so is a singlet where that lowers it. Each species has the spin that is lowest in ωB97M-V, which is the main method. ωB97M(2) is a double hybrid.", "CCSD(T)": "On restricted Hartree–Fock orbitals, in x2c-TZVPPall, plus MP2's change on going to x2c-QZVPPall with added diffuse functions. Hf to Hg instead have cc-pwCVTZ-PP and cc-pwCVQZ-PP, with core potentials. The valence is correlated, with any shells just under it, and the rest is frozen. It isn't extrapolated to a complete basis.", "thermal_terms": "An ideal gas at 1 bar, of rigid rotors with PBE0-D3(BJ)'s unscaled harmonic vibrations. The entropy of modes under about 100 cm⁻¹ is damped by Grimme's formula. Only one conformer counts, so entropies and free energies of floppy molecules are rough. All the methods share these terms, and the spin–orbit shift.", "charges_and_bond_orders": "Intrinsic charges and spin populations come from the DFT code's own form of intrinsic atomic orbitals, and bond orders are Wiberg–Mayer indices in similar orbitals.", "spin_orbit_coupling": "Only degenerate radicals' first-order lowering is counted, from their PBE0 orbitals, or for a free atom from the DFT code's built-in PBE atom."}, "check_against_measurements": "This reaction counts as unchecked, as the check had too few cases like it. On 36 measured main-group bond enthalpies (nearly all to H, halogens or alkyls, and none of them to Ga or In), ωB97M-V is off by a mean of 10 kJ/mol (3.1%), and passes the marks that were set beforehand.", "check_of_the_search": "Of 139 random reactions that were searched again, with 2.5 times the effort and other random starts, 0 of 263 species and 2 of 32 saddles came out over 4 kJ/mol lower. The largest fall in a barrier was 41 kJ/mol (13%). The reaction enthalpies moved by a mean of 0.1 kJ/mol (0.04%). That leaves out 1 whose repeat hadn't ended.", "products_less_reactants": {"enthalpy_at_298_K_kJ_per_mol": {"ωB97M-V": 338.2, "PBE0-D3(BJ)": 328.9, "r²SCAN-D4": 329.4, "ωB97M(2)": 343.9, "CCSD(T)": 350.1}, "agreement": "The 5 values agree on its sign. They span 21 kJ/mol, or 6% of ωB97M-V's.", "its_parts_kJ_per_mol": {"ωB97M-V electronic energy": 348.5, "spin–orbit shift": -2.2, "PBE0-D3(BJ) zero-point energy": -8.4, "heating to 298 K": 0.4}, "PBE0-D3(BJ)_entropy_at_298_K_J_per_mol_K": 149, "ωB97M-V_Gibbs_energy_at_1_bar_kJ_per_mol": {"298 K": 294, "500 K": 261, "700 K": 227}, "D3(BJ)_dispersion's_part_of_PBE0's_value_kJ_per_mol": 10.3}, "the_broken_bond_in_PBE0-D3(BJ)": {"ligand": "StBu", "distances_Å": {"Zn–S": 2.156}, "bond_order": 0.53, "relaxed_force_constant_N_per_m": 207, "ligand's_intrinsic_charge_e": -0.62, "ligand's_Bader_charge_e": -0.46, "electronic_energy_to_part_the_unrelaxed_fragments_kJ_per_mol": 344, "their_relaxation_afterwards_kJ_per_mol": {"the rest": -4, "the ligand": -2}}, "ceilings_on_the_rate": {"method": "A rough ceiling, as no path was searched: the equilibrium constant, times the rate at which the two products would rejoin if every collision of hard spheres 5 Å across did so, and at most kT/h. A barrier to rejoining, a change of spin or the need to line up makes the real rate lower, perhaps by powers of ten. It's the forward rate alone, in the high-pressure limit, so a small molecule at a reactor's pressure can be far slower, and a surface far faster. The rates aren't checked against measurements, and an error of 10 kJ/mol changes one 8-fold at 300 °C. The methods share their entropies, whose error can be tenfold too, and isn't in the spread.", "200 °C": {"log10_of_the_rate_per_s": {"ωB97M-V": -19.5, "PBE0-D3(BJ)": -18.5, "r²SCAN-D4": -18.5, "ωB97M(2)": -20.1, "CCSD(T)": -20.8}, "spread_across_methods_in_powers_of_ten": 2.3, "in_ωB97M-V": {"set_by": "the products' parting", "ΔH_kJ_per_mol": 337, "log10_of_the_prefactor_of_exp(−ΔH/RT)_per_s": 17.7}}, "300 °C": {"log10_of_the_rate_per_s": {"ωB97M-V": -12.9, "PBE0-D3(BJ)": -12.1, "r²SCAN-D4": -12.1, "ωB97M(2)": -13.4, "CCSD(T)": -14.0}, "spread_across_methods_in_powers_of_ten": 1.9, "in_ωB97M-V": {"set_by": "the products' parting", "ΔH_kJ_per_mol": 336, "log10_of_the_prefactor_of_exp(−ΔH/RT)_per_s": 17.7}}, "400 °C": {"log10_of_the_rate_per_s": {"ωB97M-V": -8.3, "PBE0-D3(BJ)": -7.6, "r²SCAN-D4": -7.6, "ωB97M(2)": -8.7, "CCSD(T)": -9.2}, "spread_across_methods_in_powers_of_ten": 1.6, "in_ωB97M-V": {"set_by": "the products' parting", "ΔH_kJ_per_mol": 335, "log10_of_the_prefactor_of_exp(−ΔH/RT)_per_s": 17.7}}}, "species": [{"species": "ZnMe(StBu)", "name": "(tert-butanethiolato)(methyl)zinc", "formula": "C5H12SZn", "spin": "singlet", "starts_relaxed": {"by the learned potential": 32, "by DFT, until clearly higher": 1}, "in_PBE0-D3(BJ)": {"bonds_to_the_centre": [{"ligand": "Me", "count": 1, "distances_Å": {"Zn–C": 1.921}, "bond_order": 0.59, "relaxed_force_constant_N_per_m": 233, "ligand's_intrinsic_charge_e": -0.55}, {"ligand": "StBu", "count": 1, "distances_Å": {"Zn–S": 2.156}, "bond_order": 0.53, "relaxed_force_constant_N_per_m": 207, "ligand's_intrinsic_charge_e": -0.62}], "angles_degrees": {"C–Zn–S": [179]}, "centre's_charge_e": {"intrinsic": 1.17, "Bader": 0.83}, "dipole_moment_D": 1.68, "highest_filled_level_eV": -6.48, "orbital_gap_eV": 5.96, "zero_point_energy_kJ_per_mol": 416.8, "entropy_at_298_K_J_per_mol_K": 436, "strongest_harmonic_infrared_bands_[cm⁻¹,km/mol]": [[593, 50], [692, 48], [1186, 54], [3097, 74], [3136, 57]], "atoms_Å": "Zn 0.000 0.000 0.000; C 1.661 -0.962 0.075; H 2.468 -0.384 -0.378; H 1.934 -1.177 1.110; H 1.581 -1.912 -0.457; C -3.228 2.712 1.536; C -1.909 1.950 1.516; C -1.868 0.957 2.669; C -0.745 2.925 1.614; S -1.874 1.061 -0.109; H -4.075 2.030 1.456; H -3.319 3.268 2.473; H -3.281 3.421 0.709; H -1.976 1.483 3.623; H -0.918 0.415 2.696; H -2.672 0.226 2.584; H -0.741 3.615 0.770; H -0.819 3.507 2.539; H 0.214 2.401 1.628"}}, {"species": "ZnMe", "name": "methylzinc", "formula": "CH3Zn", "spin": "doublet", "⟨S²⟩_in_ωB97M-V": 0.756, "starts_relaxed": {"by the learned potential": 16, "by DFT, until clearly higher": 3}, "in_PBE0-D3(BJ)": {"bonds_to_the_centre": [{"ligand": "Me", "count": 1, "distances_Å": {"Zn–C": 2.005}, "bond_order": 0.64, "relaxed_force_constant_N_per_m": 138, "ligand's_intrinsic_charge_e": -0.57}], "centre's_charge_e": {"intrinsic": 0.57, "Bader": 0.32}, "centre's_intrinsic_spin_population": 0.57, "dipole_moment_D": 0.25, "highest_filled_level_eV": -5.12, "orbital_gap_eV": 2.98, "zero_point_energy_kJ_per_mol": 89.6, "entropy_at_298_K_J_per_mol_K": 254, "strongest_harmonic_infrared_bands_[cm⁻¹,km/mol]": [[452, 9], [1099, 5], [1432, 8], [3048, 14], [3156, 14]], "atoms_Å": "Zn 0.000 0.000 0.000; C -0.576 1.167 -1.526; H -1.552 1.592 -1.293; H -0.636 0.559 -2.429; H 0.159 1.962 -1.656"}}, {"species": "StBu", "name": "tert-butanethiyl radical", "formula": "C4H9S", "smiles": "CC(C)(C)[S]", "spin": "doublet", "⟨S²⟩_in_ωB97M-V": 0.753}], "run_times": ["search over shapes, conformers and spins, with the learned potential OrbMol-v2, 3 runs (5 to 19 atoms): 17 to 107 s each on 4 vCPUs (AMD EPYC).", "PBE0-D3(BJ) relaxations and vibrations, in the DFT code (19 atoms): 150 s on 8 vCPUs (AMD EPYC).", "single points in four functionals, with PBE0's charges and bond orders, in the DFT code (19 atoms): 122 s on 8 vCPUs (AMD EPYC).", "PBE0-D3(BJ) relaxations and vibrations, in the DFT code, 2 runs (5 to 14 atoms): 45 to 130 s each on 4 vCPUs (AMD EPYC).", "single points in four functionals, with PBE0's charges and bond orders, in the DFT code, 2 runs (5 to 14 atoms): 32 to 138 s each on 4 vCPUs (AMD EPYC).", "CCSD(T) in a triple-zeta basis, and MP2 in a quadruple-zeta one, in the DFT code, 2 runs (14 to 19 atoms): 287 to 544 s each on 16 vCPUs (AMD EPYC).", "CCSD(T) in a triple-zeta basis, and MP2 in a quadruple-zeta one, in the DFT code (5 atoms): 20 s on 4 vCPUs (AMD EPYC).", "PBE0-D3(BJ) single points of the two unrelaxed fragments, in the DFT code (14 atoms): 14 s on 4 vCPUs (AMD EPYC)."]}